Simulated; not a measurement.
{"formula": "Mg2Ni2PtZn5", "space_group": "P4/mbm", "property": "electric field gradients and quadrupole couplings", "method": {"name": "r²SCAN", "program": "our DFT code", "known_error": "These runs use's own PAW data, which differ from the ground state's."}, "notes": ["The gradients are for atoms at rest. Vzz is the tensor's principal value of largest size. A coupling is the size of eQVzz/h, for the isotope's tabulated quadrupole moment Q (Stone, IAEA, INDC(NDS)-0833, 2021). A site's number counts its element's sites in the structure's order.", "Spin–orbit coupling is left out, which can move the gradients at and beside Pt. In our tests it moved some heavy elements' by next to nothing, and Bi's in Bi₂Se₃ by over half.", "We haven't compared a gradient at Pt with measurement, so the known error doesn't cover it."], "caution": "Some of these results are doubtful; see the notes after them.", "values": {"sites": {"Mg": {"Vzz_1e21_V_per_m2": -2.49, "asymmetry": 0.49, "isotope": "25Mg", "quadrupole_coupling_size_MHz": 12.0, "highest_NQR_line_MHz": 3.45}, "Ni": {"Vzz_1e21_V_per_m2": -1.09, "asymmetry": 0.42, "isotope": "61Ni", "quadrupole_coupling_size_MHz": 4.29, "highest_NQR_line_MHz": 2.2}, "Pt": {"Vzz_1e21_V_per_m2": -2.44, "asymmetry": 0.0, "Vzz_axis": "along c"}, "Zn1": {"Vzz_1e21_V_per_m2": 7.32, "asymmetry": 0.79, "isotope": "67Zn", "quadrupole_coupling_size_MHz": 21.6, "highest_NQR_line_MHz": 5.91}, "Zn2": {"Vzz_1e21_V_per_m2": 6.05, "asymmetry": 0.13, "isotope": "67Zn", "quadrupole_coupling_size_MHz": 17.9, "highest_NQR_line_MHz": 5.34}}}, "structure": {"cell": {"a": 8.648, "c": 3.814}, "sites": [["Mg", "4g", 0.1765, 0.6765, 0], ["Ni", "4g", 0.3833, 0.8833, 0], ["Pt", "2a", 0, 0, 0], ["Zn", "2c", 0, 0.5, 0.5], ["Zn", "8j", 0.0702, 0.204, 0.5]], "relaxed_in": "r²SCAN", "starting_structure": "a calculated one from the Alexandria database"}, "ground_state": {"method": "r²SCAN", "program": "our DFT code", "energy_above_hull_meV_per_atom": 87, "magnetic_order": "none"}, "notes_on_the_results": {"notes": ["At Pt, a coarser mesh of k-points changes the gradient by 10%.", "By Löwdin's projections in our DFT code, Pt's d orbitals hold 9.37 electrons, and dxy + dx²−y² − (dxz + dyz)/2 − dz² is +0.03, with z along the axis of Vzz. These counts move charge from anions to cations, so they compare only between sites with like neighbours, and to about 0.03 electron. A positive imbalance makes Vzz more positive, but uneven p orbitals, which aren't counted, often outweigh it.", "The gradient at Pt is what is left of large parts that cancel.", "The gradient at Ni is less sure than the known error says. In our repeats of gradients over 0.3 × 10²¹ V/m² that passed our other checks, our DFT code's and VASP's sizes differed by over a quarter at 17 of 48 sites of Ni, against 4% of the sites of most other elements.", "At Mg, Ni, Zn1 and Zn2, a coarser mesh of k-points may change the gradient by up to a quarter, or by 0.04 × 10²¹ V/m² where it is small."]}, "run_times": {"this_property": ["Our DFT code, r²SCAN single point with electric field gradients (20 atoms, 648 k-points): 2.0 min on 4 vCPUs (Intel Xeon).", "Our DFT code, r²SCAN single point with electric field gradients on a coarser k-mesh as a check (20 atoms, 288 k-points): 71 s on 4 vCPUs (Intel Xeon).", "Our DFT code, r²SCAN single point (20 atoms, 288 k-points): 29 s on 16 vCPUs (Intel Xeon).", "Together these used 20 vCPU-minutes."]}}